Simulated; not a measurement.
{"formula": "W5B21", "space_group": "P6_3/m", "property": "relaxed structure and ground state", "method": {"name": "r²SCAN", "program": "VASP 6.6.1", "in_general": "The crystal is relaxed with density functional theory in VASP, a plane-wave PAW code, using r²SCAN, a meta-GGA functional, with spin. DFT starts from a learned potential's guess (PET-MAD or PET-OMat) where that lies near the starting structure, and from the starting structure too where the guess goes far. A few collinear magnetic orders are tried wherever a moment survives, and the relaxation keeps the starting symmetry unless such an order lowers it. All this is at 0 K, for perfectly ordered crystals, without zero-point energy, spin–orbit coupling, a Hubbard U or long-range dispersion forces. VASP gives the energies, forces and stresses, and our own optimiser moves the atoms and the cell, with the stress corrected for the finite cutoff.", "caveats": ["The compound usually called WB₄ is really about WB₄.₂, with triangles of B in place of a third of the W on one site, at random. This is an ordered model of it. Stoichiometric WB₄, made under high pressure, is calculated apart."]}, "structure": {"cell": {"a": 8.967, "c": 6.345}, "sites": [["W", "2a", 0, 0, 0.25], ["W", "2c", "1/3", "2/3", 0.25], ["W", "6h", -0.0017, 0.3351, 0.25], ["B", "6h", 0.5477, 0.3364, 0.25], ["B", "12i", 0.1107, 0.2225, 0.0019], ["B", "12i", 0.1109, 0.5539, -0.0052], ["B", "12i", 0.2197, 0.4438, -0.0038]], "relaxed_in": "r²SCAN", "starting_structure": "a guess, made by ordering the partly filled sites of the structure that Lech et al. measured in 2015", "before_relaxation": {"space_group": "P6_3/m", "cell": {"a": 9.008, "c": 6.336}, "sites": [["W", "2a", 0, 0, 0.25], ["W", "2c", "1/3", "2/3", 0.25], ["W", "6h", 0, 0.3333, 0.25], ["B", "6h", 0.5479, 0.3333, 0.25], ["B", "12i", 0.1106, 0.2211, 0], ["B", "12i", 0.1122, 0.5561, 0], ["B", "12i", 0.2228, 0.4455, 0]]}}, "values": {"volume_Å3_per_atom": 8.5, "density_g_per_cm3": 8.62, "formation_energy_eV_per_atom": -0.229, "cohesive_energy_eV_per_atom": 6.74, "band_gap_eV": 0.0, "magnetic_order": "none"}, "notes_on_the_results": {"notes": ["Relaxed W₅B₂₁: space group P6_3/m, 52 atoms in the primitive cell, 8.50 Å³ per atom, 8.62 g/cm³", "Neighbours: W1 and W2 have 12 B at 2.34 to 2.37 Å and 3 W at 2.99 to 3.01 Å. W3 has 14 B at 2.31 to 2.63 Å and 2 W at 2.99 and 3.01 Å. B1 has 6 B (2 at 1.81, 2 at 1.84 and 2 at 1.87 Å) and 2 W at 2.57 and 2.63 Å. B2 has 3 B (1 at 1.72 and 2 at 1.73 Å) and 4 W (1 at 2.34, 2 at 2.35 and 1 at 2.36 Å). B3 and B4 have 4 B at 1.70 to 1.84 Å and 3 W at 2.31 to 2.37 Å.", "Formation energy: −0.229 eV per atom, from bcc W (space group Im-3m) and α-rhombohedral B (space group R-3m).", "Magnetism: no moments survive from a start with parallel spins.", "Band gap (r²SCAN): none, so it is a metal. The density of states at the Fermi level, averaged over about 0.1 eV, is 0.11 per eV per atom."]}, "run_times": {"this_calculation": ["The learned potential PET-MAD, first guess at the structure, which DFT may not use (52 atoms): 17 s on 4 vCPUs (Intel Xeon).", "VASP, r²SCAN single point (52 atoms, 12 k-points, spin-polarised, light settings): 9.3 min on 4 vCPUs (AMD EPYC).", "VASP, r²SCAN single point (52 atoms, 175 k-points): 6.6 min on 16 vCPUs (AMD EPYC).", "The learned potential PET-OMat, finite-difference Hessian to precondition DFT's relaxation (52 atoms): 13 s on 4 vCPUs (AMD EPYC).", "VASP, r²SCAN relaxation (52 atoms, 80 k-points, 4 steps): 11 min on 16 vCPUs (Intel Xeon).", "VASP, r²SCAN single point with band energies (52 atoms, 150 k-points, bands at 54 k-points): 16 min on 16 vCPUs (AMD EPYC).", "Together these used 9.7 vCPU-hours."]}}